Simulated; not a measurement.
{"material": "amorphous Hf₀.₇Sr₀.₃O₁.₀₃N₀.₄₄ on GaN", "family": "amorphous insulators on GaN and silicon carbide", "design": {"channel": "GaN", "host": "Hf", "guest": "Sr", "share": 0.3, "nitrogen": 0.3}, "what": "one periodic stack of amorphous Hf₀.₇Sr₀.₃O₁.₀₃N₀.₄₄ and GaN(0001), with two interfaces", "formula": "Ga120Hf31Sr13H18N142O51", "method": "Quenched from the melt with the learned potential PET-MAD, and partly relaxed in r²SCAN with the channel's inner planes held. The barriers use this stack's line-up, HSE06 edges for the channel, and dielectric-dependent PBE0 edges for the vibrating glass. The channel is two mirrored halves, whose backs are capped with hydrogen and face each other across a gap.", "check_against_measurements": {"summary": "Barriers for holes were compared with 18 photoemission values from three groups, mostly of simple oxides on GaN. A change of insulator within one group's values was 0.63 eV off, against 1.03 eV for predicting no change, but among the metal oxides alone it was hardly better than predicting no change. Barriers for electrons failed the same check (1.6 eV off, no better than no change), and oxynitrides, the interface's own dipole and the other properties are unchecked.", "properties": {"barrier for holes": {"bar": "missed, with an error in a change of 0.63 eV, where 0.5 was allowed and predicting no change gives 1.03", "least_change_taken_as_resolved": "0.65 eV"}}, "failed": {"barrier for electrons": "an error in a change of 1.63 eV, against a bar of 0.50 and 1.60 for predicting no change"}}, "known_limit": "Against 12 measured cases on GaN and SiC, ten of this method's conduction edges were within about 0.8 eV, as often high as low. MgO's was about 3 eV too low, and that of an oxide of Al and Ti 1.5 eV too high. So a change in the barrier for electrons between insulators was no better than predicting none.", "caveats": ["By our own rule, a cell is partly crystallised if its cations' strongest Bragg peak is over half a perfect crystal's. Glassy ones have 0.15 to 0.4 of it, and some lie between.", "The hybrid's gaps of these glasses can miss those of real films by about 2 eV either way. Silica's is 9.9 eV against a measured 8.9 (Afanas'ev and Stesmans, 2000), and MgO's barriers on GaN are 2.3 eV for holes and 0.1 for electrons, against a measured 1.2 and 2.8 (Supardan and colleagues, 2019)."], "against_photoemission": "This very pair wasn't compared. In the check's HfO₂ on GaN, the barrier for holes is 0.31 eV above the median of 2 series of measurements (whose values span 1.3 eV). Nitrogen moves the valence edge, and this design may miss by another amount.", "quench_ps": 13.8, "partly_crystallised": false, "strongest_bragg_peak_of_the_cations": 0.238, "barriers_ev": {"electrons": 1.233, "holes": -0.104}, "r2scan_gap_at_one_k_point_ev": 1.652, "largest_force_left_ev_angstrom": 0.095, "structure_from_learned_potential": {"lattice_angstrom": [[9.567, 5.524, 0.0], [-9.567, 5.524, 0.0], [0.0, 0.0, 47.532]], "sites_fractional": [["Ga", 0.0057, 0.5038, 0.5908], ["Ga", 0.174, 0.8419, 0.5926], ["Ga", 0.0044, 0.004, 0.5831], ["Ga", 0.1662, 0.3359, 0.5912], ["Ga", 0.3344, 0.6711, 0.5886], ["Ga", 0.3378, 0.173, 0.5929], ["Ga", 0.5021, 0.506, 0.5895], ["Ga", 0.673, 0.8385, 0.5884], ["Ga", 0.504, 0.0098, 0.5915], ["Ga", 0.6695, 0.341, 0.5895], ["Ga", 0.834, 0.6697, 0.5915], ["Ga", 0.8374, 0.1768, 0.5873], ["N", 0.1689, 0.6741, 0.5769], ["N", 0.3368, 0.0065, 0.5776], ["N", 0.1713, 0.1715, 0.5769], ["N", 0.3328, 0.5019, 0.5769], ["N", 0.5049, 0.841, 0.577], ["N", 0.5009, 0.3373, 0.5766], ["N", 0.6715, 0.6715, 0.5765], ["N", 0.8384, 0.0073, 0.5761], ["N", 0.668, 0.173, 0.576], ["N", 0.8383, 0.5061, 0.5774], ["N", 0.0023, 0.8355, 0.577], ["N", 0.0053, 0.3408, 0.5756], ["Ga", 0.1666, 0.6676, 0.5359], ["Ga", 0.3338, 0.001, 0.5364], ["Ga", 0.1698, 0.1695, 0.5351], ["Ga", 0.3332, 0.5001, 0.5357], ["Ga", 0.5001, 0.8348, 0.5357], ["Ga", 0.4998, 0.3331, 0.5358], ["Ga", 0.6675, 0.6665, 0.5354], ["Ga", 0.8327, 0.0007, 0.5343], ["Ga", 0.6656, 0.1672, 0.5353], ["Ga", 0.8342, 0.5005, 0.536], ["Ga", 0.0004, 0.8314, 0.5352], ["Ga", 0.0016, 0.3353, 0.5351], ["N", 0.0, 0.5, 0.5222], ["N", 0.1667, 0.8333, 0.5222], ["N", 0.0, 0.0, 0.5222], ["N", 0.1667, 0.3333, 0.5222], ["N", 0.3333, 0.6667, 0.5222], ["N", 0.3333, 0.1667, 0.5222], ["N", 0.5, 0.5, 0.5222], ["N", 0.6667, 0.8333, 0.5222], ["N", 0.5, 0.0, 0.5222], ["N", 0.6667, 0.3333, 0.5222], ["N", 0.8333, 0.6667, 0.5222], ["N", 0.8333, 0.1667, 0.5222], ["Ga", 0.0, 0.5, 0.481], ["Ga", 0.1667, 0.8333, 0.481], ["Ga", 0.0, 0.0, 0.481], ["Ga", 0.1667, 0.3333, 0.481], ["Ga", 0.3333, 0.6667, 0.481], ["Ga", 0.3333, 0.1667, 0.481], ["Ga", 0.5, 0.5, 0.481], ["Ga", 0.6667, 0.8333, 0.481], ["Ga", 0.5, 0.0, 0.481], ["Ga", 0.6667, 0.3333, 0.481], ["Ga", 0.8333, 0.6667, 0.481], ["Ga", 0.8333, 0.1667, 0.481], ["N", 0.1667, 0.6667, 0.4675], ["N", 0.3333, 1.0, 0.4675], ["N", 0.1667, 0.1667, 0.4675], ["N", 0.3333, 0.5, 0.4675], ["N", 0.5, 0.8333, 0.4675], ["N", 0.5, 0.3333, 0.4675], ["N", 0.6667, 0.6667, 0.4675], ["N", 0.8333, 1.0, 0.4675], ["N", 0.6667, 0.1667, 0.4675], ["N", 0.8333, 0.5, 0.4675], ["N", 0.0, 0.8333, 0.4675], ["N", 1.0, 0.3333, 0.4675], ["Ga", 0.1667, 0.6667, 0.4264], ["Ga", 0.3333, 1.0, 0.4264], ["Ga", 0.1667, 0.1667, 0.4264], ["Ga", 0.3333, 0.5, 0.4264], ["Ga", 0.5, 0.8333, 0.4264], ["Ga", 0.5, 0.3333, 0.4264], ["Ga", 0.6667, 0.6667, 0.4264], ["Ga", 0.8333, 1.0, 0.4264], ["Ga", 0.6667, 0.1667, 0.4264], ["Ga", 0.8333, 0.5, 0.4264], ["Ga", 0.0, 0.8333, 0.4264], ["Ga", 1.0, 0.3333, 0.4264], ["N", 0.0, 0.5, 0.4129], ["N", 0.1667, 0.8333, 0.4129], ["N", 0.0, 0.0, 0.4129], ["N", 0.1667, 0.3333, 0.4129], ["N", 0.3333, 0.6667, 0.4129], ["N", 0.3333, 0.1667, 0.4129], ["N", 0.5, 0.5, 0.4129], ["N", 0.6667, 0.8333, 0.4129], ["N", 0.5, 0.0, 0.4129], ["N", 0.6667, 0.3333, 0.4129], ["N", 0.8333, 0.6667, 0.4129], ["N", 0.8333, 0.1667, 0.4129], ["Ga", 0.0, 0.5, 0.3717], ["Ga", 0.1667, 0.8333, 0.3717], ["Ga", 0.0, 0.0, 0.3717], ["Ga", 0.1667, 0.3333, 0.3717], ["Ga", 0.3333, 0.6667, 0.3717], ["Ga", 0.3333, 0.1667, 0.3717], ["Ga", 0.5, 0.5, 0.3717], ["Ga", 0.6667, 0.8333, 0.3717], ["Ga", 0.5, 0.0, 0.3717], ["Ga", 0.6667, 0.3333, 0.3717], ["Ga", 0.8333, 0.6667, 0.3717], ["Ga", 0.8333, 0.1667, 0.3717], ["N", 0.1667, 0.6667, 0.3583], ["N", 0.3333, 1.0, 0.3583], ["N", 0.1667, 0.1667, 0.3583], ["N", 0.3333, 0.5, 0.3583], ["N", 0.5, 0.8333, 0.3583], ["N", 0.5, 0.3333, 0.3583], ["N", 0.6667, 0.6667, 0.3583], ["N", 0.8333, 1.0, 0.3583], ["N", 0.6667, 0.1667, 0.3583], ["N", 0.8333, 0.5, 0.3583], ["N", 0.0, 0.8333, 0.3583], ["N", 1.0, 0.3333, 0.3583], ["H", 0.3333, 1.0, 0.3368], ["H", 0.1667, 0.1667, 0.3368], ["H", 0.3333, 0.5, 0.3368], ["H", 0.5, 0.8333, 0.3368], ["H", 0.6667, 0.6667, 0.3368], ["H", 0.6667, 0.1667, 0.3368], ["H", 0.8333, 0.5, 0.3368], ["H", 0.0, 0.8333, 0.3368], ["H", 1.0, 0.3333, 0.3368], ["Ga", 0.0036, 0.4993, 0.0002], ["Ga", 0.1641, 0.8309, 0.997], ["Ga", 0.9983, 0.0039, 0.9968], ["Ga", 0.1714, 0.3342, 0.9984], ["Ga", 0.3364, 0.6673, 0.9981], ["Ga", 0.3292, 0.1618, 0.0015], ["Ga", 0.5044, 0.5049, 0.9981], ["Ga", 0.6712, 0.8428, 0.998], ["Ga", 0.4987, 0.9992, 0.9999], ["Ga", 0.6665, 0.3339, 0.0056], ["Ga", 0.8369, 0.6695, 0.0092], ["Ga", 0.8344, 0.1705, 0.0011], ["N", 0.1698, 0.6671, 0.0124], ["N", 0.3315, 0.9958, 0.0138], ["N", 0.1641, 0.1657, 0.0134], ["N", 0.3367, 0.5021, 0.0125], ["N", 0.5019, 0.8329, 0.0125], ["N", 0.4973, 0.3349, 0.0143], ["N", 0.6698, 0.6738, 0.0128], ["N", 0.8341, 0.003, 0.0134], ["N", 0.665, 0.1643, 0.0146], ["N", 0.8382, 0.5024, 0.0154], ["N", 0.0023, 0.8394, 0.0133], ["N", 0.0047, 0.3338, 0.0134], ["Ga", 0.1681, 0.6676, 0.0538], ["Ga", 0.3333, 0.9992, 0.0545], ["Ga", 0.1658, 0.1668, 0.0543], ["Ga", 0.3331, 0.5002, 0.0538], ["Ga", 0.5001, 0.8329, 0.054], ["Ga", 0.498, 0.3335, 0.0551], ["Ga", 0.6641, 0.6675, 0.0551], ["Ga", 0.8338, 0.9998, 0.0542], ["Ga", 0.6661, 0.1645, 0.0554], ["Ga", 0.8349, 0.4992, 0.0566], ["Ga", 0.004, 0.8378, 0.055], ["Ga", 0.0014, 0.3331, 0.0545], ["N", 0.0, 0.5, 0.0681], ["N", 0.1667, 0.8333, 0.0681], ["N", 0.0, 0.0, 0.0681], ["N", 0.1667, 0.3333, 0.0681], ["N", 0.3333, 0.6667, 0.0681], ["N", 0.3333, 0.1667, 0.0681], ["N", 0.5, 0.5, 0.0681], ["N", 0.6667, 0.8333, 0.0681], ["N", 0.5, 0.0, 0.0681], ["N", 0.6667, 0.3333, 0.0681], ["N", 0.8333, 0.6667, 0.0681], ["N", 0.8333, 0.1667, 0.0681], ["Ga", 0.0, 0.5, 0.1093], ["Ga", 0.1667, 0.8333, 0.1093], ["Ga", 0.0, 0.0, 0.1093], ["Ga", 0.1667, 0.3333, 0.1093], ["Ga", 0.3333, 0.6667, 0.1093], ["Ga", 0.3333, 0.1667, 0.1093], ["Ga", 0.5, 0.5, 0.1093], ["Ga", 0.6667, 0.8333, 0.1093], ["Ga", 0.5, 0.0, 0.1093], ["Ga", 0.6667, 0.3333, 0.1093], ["Ga", 0.8333, 0.6667, 0.1093], ["Ga", 0.8333, 0.1667, 0.1093], ["N", 0.1667, 0.6667, 0.1227], ["N", 0.3333, 1.0, 0.1227], ["N", 0.1667, 0.1667, 0.1227], ["N", 0.3333, 0.5, 0.1227], ["N", 0.5, 0.8333, 0.1227], ["N", 0.5, 0.3333, 0.1227], ["N", 0.6667, 0.6667, 0.1227], ["N", 0.8333, 1.0, 0.1227], ["N", 0.6667, 0.1667, 0.1227], ["N", 0.8333, 0.5, 0.1227], ["N", 0.0, 0.8333, 0.1227], ["N", 1.0, 0.3333, 0.1227], ["Ga", 0.1667, 0.6667, 0.1639], ["Ga", 0.3333, 1.0, 0.1639], ["Ga", 0.1667, 0.1667, 0.1639], ["Ga", 0.3333, 0.5, 0.1639], ["Ga", 0.5, 0.8333, 0.1639], ["Ga", 0.5, 0.3333, 0.1639], ["Ga", 0.6667, 0.6667, 0.1639], ["Ga", 0.8333, 1.0, 0.1639], ["Ga", 0.6667, 0.1667, 0.1639], ["Ga", 0.8333, 0.5, 0.1639], ["Ga", 0.0, 0.8333, 0.1639], ["Ga", 1.0, 0.3333, 0.1639], ["N", 0.0, 0.5, 0.1774], ["N", 0.1667, 0.8333, 0.1774], ["N", 0.0, 0.0, 0.1774], ["N", 0.1667, 0.3333, 0.1774], ["N", 0.3333, 0.6667, 0.1774], ["N", 0.3333, 0.1667, 0.1774], ["N", 0.5, 0.5, 0.1774], ["N", 0.6667, 0.8333, 0.1774], ["N", 0.5, 0.0, 0.1774], ["N", 0.6667, 0.3333, 0.1774], ["N", 0.8333, 0.6667, 0.1774], ["N", 0.8333, 0.1667, 0.1774], ["Ga", 0.0, 0.5, 0.2186], ["Ga", 0.1667, 0.8333, 0.2186], ["Ga", 0.0, 0.0, 0.2186], ["Ga", 0.1667, 0.3333, 0.2186], ["Ga", 0.3333, 0.6667, 0.2186], ["Ga", 0.3333, 0.1667, 0.2186], ["Ga", 0.5, 0.5, 0.2186], ["Ga", 0.6667, 0.8333, 0.2186], ["Ga", 0.5, 0.0, 0.2186], ["Ga", 0.6667, 0.3333, 0.2186], ["Ga", 0.8333, 0.6667, 0.2186], ["Ga", 0.8333, 0.1667, 0.2186], ["N", 0.1667, 0.6667, 0.232], ["N", 0.3333, 1.0, 0.232], ["N", 0.1667, 0.1667, 0.232], ["N", 0.3333, 0.5, 0.232], ["N", 0.5, 0.8333, 0.232], ["N", 0.5, 0.3333, 0.232], ["N", 0.6667, 0.6667, 0.232], ["N", 0.8333, 1.0, 0.232], ["N", 0.6667, 0.1667, 0.232], ["N", 0.8333, 0.5, 0.232], ["N", 0.0, 0.8333, 0.232], ["N", 1.0, 0.3333, 0.232], ["H", 0.3333, 1.0, 0.2535], ["H", 0.1667, 0.1667, 0.2535], ["H", 0.3333, 0.5, 0.2535], ["H", 0.5, 0.8333, 0.2535], ["H", 0.6667, 0.6667, 0.2535], ["H", 0.6667, 0.1667, 0.2535], ["H", 0.8333, 0.5, 0.2535], ["H", 0.0, 0.8333, 0.2535], ["H", 1.0, 0.3333, 0.2535], ["N", 0.1617, 0.8506, 0.6322], ["Hf", 0.98, 0.1841, 0.6546], ["N", 0.2201, 0.0366, 0.9018], ["O", 0.7915, 0.8133, 0.787], ["O", 0.2942, 0.0536, 0.6967], ["O", 0.2077, 0.4884, 0.9075], ["O", 0.0356, 0.5503, 0.8599], ["O", 0.6655, 0.3434, 0.629], ["N", 0.5009, 0.9756, 0.7245], ["N", 0.59, 0.6724, 0.733], ["O", 0.9446, 0.4815, 0.736], ["N", 0.6712, 0.9633, 0.9049], ["O", 0.3764, 0.1868, 0.8126], ["Hf", 0.1684, 0.1641, 0.9366], ["Sr", 0.8045, 0.5403, 0.8658], ["Hf", 0.8441, 0.061, 0.9356], ["O", 0.9852, 0.81, 0.74], ["O", 0.0683, 0.3143, 0.6852], ["Hf", 0.4848, 0.2859, 0.7768], ["O", 0.5429, 0.3617, 0.8566], ["O", 0.0162, 0.1333, 0.9067], ["Sr", 0.1209, 0.6327, 0.9258], ["O", 0.7844, 0.1249, 0.6763], ["O", 0.4802, 0.9757, 0.9605], ["Hf", 0.4925, 0.1547, 0.7164], ["Hf", 0.0899, 0.6127, 0.8217], ["Hf", 0.9007, 0.6229, 0.7211], ["Sr", 0.3855, 0.4391, 0.8339], ["O", 0.6846, 0.8502, 0.6274], ["N", 0.6568, 0.3537, 0.8025], ["O", 0.0376, 0.7019, 0.6891], ["Hf", 0.9447, 0.7608, 0.7848], ["Hf", 0.2523, 0.9743, 0.8056], ["O", 0.774, 0.0869, 0.7685], ["Hf", 0.278, 0.9135, 0.8743], ["O", 0.5902, 0.2525, 0.6812], ["O", 0.3652, 0.0654, 0.7645], ["Sr", 0.7843, 0.7946, 0.6664], ["O", 0.981, 0.4442, 0.7953], ["Hf", 0.0106, 0.6706, 0.6475], ["N", 0.4582, 0.0785, 0.867], ["Hf", 0.4259, 0.2349, 0.8872], ["O", 0.9811, 0.475, 0.9624], ["Hf", 0.0714, 0.0505, 0.8708], ["O", 0.8397, 0.2441, 0.9094], ["N", 0.422, 0.4219, 0.683], ["Sr", 0.9489, 0.0208, 0.7565], ["Hf", 0.5949, 0.6796, 0.7749], ["N", 0.9857, 0.0233, 0.9576], ["Hf", 0.5536, 0.4935, 0.7139], ["O", 0.7944, 0.5763, 0.7615], ["Hf", 0.6448, 0.1264, 0.8906], ["Sr", 0.8763, 0.2461, 0.7202], ["O", 0.8494, 0.6766, 0.6308], ["Hf", 0.6726, 0.8125, 0.8767], ["O", 0.1989, 0.3384, 0.9591], ["O", 0.0797, 0.2546, 0.745], ["O", 0.7722, 0.7182, 0.8878], ["O", 0.683, 0.8722, 0.9581], ["Hf", 0.5175, 0.841, 0.6436], ["O", 0.8191, 0.1827, 0.9623], ["O", 0.8557, 0.5293, 0.9174], ["O", 0.5118, 0.5107, 0.6277], ["Sr", 0.2253, 0.8506, 0.7324], ["Hf", 0.3103, 0.9736, 0.9401], ["O", 0.2644, 0.5871, 0.8125], ["Hf", 0.2056, 0.0212, 0.6567], ["O", 0.35, 0.6866, 0.6274], ["N", 0.5796, 0.2476, 0.914], ["O", 0.1375, 0.3151, 0.629], ["O", 0.0234, 0.5195, 0.6297], ["Hf", 0.4798, 0.7779, 0.7229], ["N", 0.3271, 0.1539, 0.9615], ["Sr", 0.2106, 0.2289, 0.7087], ["O", 0.08, 0.9699, 0.7911], ["Hf", 0.4992, 0.3569, 0.6501], ["O", 0.2829, 0.6576, 0.7226], ["N", 0.0283, 0.0307, 0.6637], ["N", 0.3489, 0.8557, 0.9094], ["N", 0.3675, 0.3348, 0.9153], ["Sr", 0.2662, 0.5078, 0.6626], ["Hf", 0.8077, 0.4072, 0.7739], ["Sr", 0.0362, 0.3401, 0.8763], ["O", 0.3557, 0.665, 0.9581], ["O", 0.9222, 0.6486, 0.8185], ["Hf", 0.501, 0.3268, 0.9469], ["O", 0.4757, 0.4716, 0.7848], ["Hf", 0.8129, 0.3611, 0.939], ["O", 0.6731, 0.3452, 0.9672], ["Sr", 0.7769, 0.6934, 0.9371], ["O", 0.529, 0.7768, 0.6813], ["N", 0.6444, 0.2478, 0.7496], ["Sr", 0.1728, 0.4887, 0.7617], ["Hf", 0.5762, 0.0359, 0.7663], ["O", 0.1782, 0.2363, 0.8559], ["O", 0.1496, 0.7741, 0.785], ["N", 0.5673, 0.7713, 0.8384], ["Hf", 0.5012, 0.8345, 0.9328], ["O", 0.7401, 0.5686, 0.6955], ["N", 0.4981, 0.7976, 0.7727], ["Hf", 0.569, 0.1998, 0.8315], ["O", 0.8681, 0.9733, 0.8596], ["O", 0.5133, 0.6816, 0.9095], ["Hf", 0.4283, 0.7921, 0.8148], ["O", 0.2686, 0.8143, 0.8351], ["Sr", 0.7733, 0.0242, 0.8193], ["Hf", 0.3574, 0.5053, 0.9317], ["O", 0.8412, 0.1975, 0.6255], ["N", 0.5251, 0.0195, 0.6319], ["O", 0.7356, 0.2045, 0.853], ["N", 0.1461, 0.8253, 0.9582], ["O", 0.1535, 0.958, 0.8457], ["N", 0.3379, 0.1861, 0.6327], ["Hf", 0.6823, 0.1867, 0.6498], ["N", 0.5306, 0.5158, 0.9589], ["O", 0.4431, 0.3084, 0.7343], ["N", 0.5131, 0.016, 0.8085]]}, "structure_after_r2scan": {"lattice_angstrom": [[9.567, 5.524, 0.0], [-9.567, 5.524, 0.0], [0.0, 0.0, 47.532]], "sites_fractional": [["Ga", 0.0042, 0.5008, 0.5907], ["Ga", 0.1722, 0.838, 0.5926], ["Ga", 0.0035, 0.0019, 0.5846], ["Ga", 0.1649, 0.333, 0.5916], ["Ga", 0.3324, 0.6669, 0.5891], ["Ga", 0.3362, 0.1697, 0.5928], ["Ga", 0.5021, 0.5032, 0.59], ["Ga", 0.6708, 0.8353, 0.5885], ["Ga", 0.5023, 0.006, 0.5918], ["Ga", 0.6686, 0.338, 0.5897], ["Ga", 0.8331, 0.6669, 0.5914], ["Ga", 0.8361, 0.1746, 0.5874], ["N", 0.168, 0.6709, 0.5768], ["N", 0.3353, 0.0035, 0.5776], ["N", 0.1701, 0.1691, 0.5769], ["N", 0.3325, 0.4991, 0.5772], ["N", 0.5026, 0.8371, 0.5769], ["N", 0.5003, 0.3347, 0.5767], ["N", 0.6705, 0.669, 0.5764], ["N", 0.8371, 0.0047, 0.5763], ["N", 0.6665, 0.1701, 0.576], ["N", 0.8371, 0.5033, 0.5772], ["N", 0.0013, 0.8336, 0.5771], ["N", 0.0045, 0.3384, 0.5756], ["Ga", 0.1666, 0.6674, 0.536], ["Ga", 0.3337, 0.0006, 0.5366], ["Ga", 0.1692, 0.1688, 0.5355], ["Ga", 0.3331, 0.4996, 0.536], ["Ga", 0.4998, 0.8344, 0.5359], ["Ga", 0.4997, 0.3329, 0.536], ["Ga", 0.6673, 0.6662, 0.5356], ["Ga", 0.8331, 0.0006, 0.5347], ["Ga", 0.6653, 0.1668, 0.5355], ["Ga", 0.834, 0.5002, 0.5361], ["Ga", 0.0003, 0.8317, 0.5356], ["Ga", 0.0016, 0.3353, 0.5353], ["N", 0.0, 0.5, 0.5222], ["N", 0.1667, 0.8333, 0.5222], ["N", 0.0, 0.0, 0.5222], ["N", 0.1667, 0.3333, 0.5222], ["N", 0.3333, 0.6667, 0.5222], ["N", 0.3333, 0.1667, 0.5222], ["N", 0.5, 0.5, 0.5222], ["N", 0.6667, 0.8333, 0.5222], ["N", 0.5, 0.0, 0.5222], ["N", 0.6667, 0.3333, 0.5222], ["N", 0.8333, 0.6667, 0.5222], ["N", 0.8333, 0.1667, 0.5222], ["Ga", 0.0, 0.5, 0.481], ["Ga", 0.1667, 0.8333, 0.481], ["Ga", 0.0, 0.0, 0.481], ["Ga", 0.1667, 0.3333, 0.481], ["Ga", 0.3333, 0.6667, 0.481], ["Ga", 0.3333, 0.1667, 0.481], ["Ga", 0.5, 0.5, 0.481], ["Ga", 0.6667, 0.8333, 0.481], ["Ga", 0.5, 0.0, 0.481], ["Ga", 0.6667, 0.3333, 0.481], ["Ga", 0.8333, 0.6667, 0.481], ["Ga", 0.8333, 0.1667, 0.481], ["N", 0.1667, 0.6667, 0.4675], ["N", 0.3333, 1.0, 0.4675], ["N", 0.1667, 0.1667, 0.4675], ["N", 0.3333, 0.5, 0.4675], ["N", 0.5, 0.8333, 0.4675], ["N", 0.5, 0.3333, 0.4675], ["N", 0.6667, 0.6667, 0.4675], ["N", 0.8333, 1.0, 0.4675], ["N", 0.6667, 0.1667, 0.4675], ["N", 0.8333, 0.5, 0.4675], ["N", 0.0, 0.8333, 0.4675], ["N", 1.0, 0.3333, 0.4675], ["Ga", 0.1667, 0.6667, 0.4264], ["Ga", 0.3333, 1.0, 0.4264], ["Ga", 0.1667, 0.1667, 0.4264], ["Ga", 0.3333, 0.5, 0.4264], ["Ga", 0.5, 0.8333, 0.4264], ["Ga", 0.5, 0.3333, 0.4264], ["Ga", 0.6667, 0.6667, 0.4264], ["Ga", 0.8333, 1.0, 0.4264], ["Ga", 0.6667, 0.1667, 0.4264], ["Ga", 0.8333, 0.5, 0.4264], ["Ga", 0.0, 0.8333, 0.4264], ["Ga", 1.0, 0.3333, 0.4264], ["N", 0.0, 0.5, 0.4129], ["N", 0.1667, 0.8333, 0.4129], ["N", 0.0, 0.0, 0.4129], ["N", 0.1667, 0.3333, 0.4129], ["N", 0.3333, 0.6667, 0.4129], ["N", 0.3333, 0.1667, 0.4129], ["N", 0.5, 0.5, 0.4129], ["N", 0.6667, 0.8333, 0.4129], ["N", 0.5, 0.0, 0.4129], ["N", 0.6667, 0.3333, 0.4129], ["N", 0.8333, 0.6667, 0.4129], ["N", 0.8333, 0.1667, 0.4129], ["Ga", 0.0, 0.5, 0.3717], ["Ga", 0.1667, 0.8333, 0.3717], ["Ga", 0.0, 0.0, 0.3717], ["Ga", 0.1667, 0.3333, 0.3717], ["Ga", 0.3333, 0.6667, 0.3717], ["Ga", 0.3333, 0.1667, 0.3717], ["Ga", 0.5, 0.5, 0.3717], ["Ga", 0.6667, 0.8333, 0.3717], ["Ga", 0.5, 0.0, 0.3717], ["Ga", 0.6667, 0.3333, 0.3717], ["Ga", 0.8333, 0.6667, 0.3717], ["Ga", 0.8333, 0.1667, 0.3717], ["N", 0.1667, 0.6667, 0.3583], ["N", 0.3333, 1.0, 0.3583], ["N", 0.1667, 0.1667, 0.3583], ["N", 0.3333, 0.5, 0.3583], ["N", 0.5, 0.8333, 0.3583], ["N", 0.5, 0.3333, 0.3583], ["N", 0.6667, 0.6667, 0.3583], ["N", 0.8333, 1.0, 0.3583], ["N", 0.6667, 0.1667, 0.3583], ["N", 0.8333, 0.5, 0.3583], ["N", 0.0, 0.8333, 0.3583], ["N", 1.0, 0.3333, 0.3583], ["H", 0.3333, 1.0, 0.3368], ["H", 0.1667, 0.1667, 0.3368], ["H", 0.3333, 0.5, 0.3368], ["H", 0.5, 0.8333, 0.3368], ["H", 0.6667, 0.6667, 0.3368], ["H", 0.6667, 0.1667, 0.3368], ["H", 0.8333, 0.5, 0.3368], ["H", 0.0, 0.8333, 0.3368], ["H", 1.0, 0.3333, 0.3368], ["Ga", 0.9995, 0.4946, 0.9998], ["Ga", 0.1592, 0.8249, 0.9973], ["Ga", 0.9942, 0.9996, 0.9969], ["Ga", 0.168, 0.3295, 0.9985], ["Ga", 0.3323, 0.6619, 0.9981], ["Ga", 0.3247, 0.1564, 0.0011], ["Ga", 0.5001, 0.5, 0.9977], ["Ga", 0.6674, 0.8385, 0.998], ["Ga", 0.4948, 0.9944, 0.9996], ["Ga", 0.6627, 0.3297, 0.0053], ["Ga", 0.8338, 0.666, 0.0093], ["Ga", 0.8309, 0.1663, 0.001], ["N", 0.1659, 0.6616, 0.0125], ["N", 0.3283, 0.9913, 0.0138], ["N", 0.1609, 0.1618, 0.0136], ["N", 0.3331, 0.4977, 0.0127], ["N", 0.4982, 0.8288, 0.0126], ["N", 0.4937, 0.3302, 0.0142], ["N", 0.6662, 0.6697, 0.0129], ["N", 0.8302, 0.9993, 0.0135], ["N", 0.6615, 0.1603, 0.0145], ["N", 0.8344, 0.4985, 0.0151], ["N", 0.9994, 0.8358, 0.0136], ["N", 0.0014, 0.3298, 0.0134], ["Ga", 0.1676, 0.6667, 0.0536], ["Ga", 0.3331, 0.9989, 0.0543], ["Ga", 0.1655, 0.1665, 0.0541], ["Ga", 0.3326, 0.4996, 0.0537], ["Ga", 0.4995, 0.8325, 0.0538], ["Ga", 0.4974, 0.333, 0.0548], ["Ga", 0.6637, 0.6674, 0.0549], ["Ga", 0.8334, 0.9997, 0.0541], ["Ga", 0.6656, 0.1639, 0.0552], ["Ga", 0.8347, 0.4987, 0.0563], ["Ga", 0.0036, 0.8375, 0.0549], ["Ga", 0.0011, 0.3327, 0.0543], ["N", 0.0, 0.5, 0.0681], ["N", 0.1667, 0.8333, 0.0681], ["N", 0.0, 0.0, 0.0681], ["N", 0.1667, 0.3333, 0.0681], ["N", 0.3333, 0.6667, 0.0681], ["N", 0.3333, 0.1667, 0.0681], ["N", 0.5, 0.5, 0.0681], ["N", 0.6667, 0.8333, 0.0681], ["N", 0.5, 0.0, 0.0681], ["N", 0.6667, 0.3333, 0.0681], ["N", 0.8333, 0.6667, 0.0681], ["N", 0.8333, 0.1667, 0.0681], ["Ga", 0.0, 0.5, 0.1093], ["Ga", 0.1667, 0.8333, 0.1093], ["Ga", 0.0, 0.0, 0.1093], ["Ga", 0.1667, 0.3333, 0.1093], ["Ga", 0.3333, 0.6667, 0.1093], ["Ga", 0.3333, 0.1667, 0.1093], ["Ga", 0.5, 0.5, 0.1093], ["Ga", 0.6667, 0.8333, 0.1093], ["Ga", 0.5, 0.0, 0.1093], ["Ga", 0.6667, 0.3333, 0.1093], ["Ga", 0.8333, 0.6667, 0.1093], ["Ga", 0.8333, 0.1667, 0.1093], ["N", 0.1667, 0.6667, 0.1227], ["N", 0.3333, 1.0, 0.1227], ["N", 0.1667, 0.1667, 0.1227], ["N", 0.3333, 0.5, 0.1227], ["N", 0.5, 0.8333, 0.1227], ["N", 0.5, 0.3333, 0.1227], ["N", 0.6667, 0.6667, 0.1227], ["N", 0.8333, 1.0, 0.1227], ["N", 0.6667, 0.1667, 0.1227], ["N", 0.8333, 0.5, 0.1227], ["N", 0.0, 0.8333, 0.1227], ["N", 1.0, 0.3333, 0.1227], ["Ga", 0.1667, 0.6667, 0.1639], ["Ga", 0.3333, 1.0, 0.1639], ["Ga", 0.1667, 0.1667, 0.1639], ["Ga", 0.3333, 0.5, 0.1639], ["Ga", 0.5, 0.8333, 0.1639], ["Ga", 0.5, 0.3333, 0.1639], ["Ga", 0.6667, 0.6667, 0.1639], ["Ga", 0.8333, 1.0, 0.1639], ["Ga", 0.6667, 0.1667, 0.1639], ["Ga", 0.8333, 0.5, 0.1639], ["Ga", 0.0, 0.8333, 0.1639], ["Ga", 1.0, 0.3333, 0.1639], ["N", 0.0, 0.5, 0.1774], ["N", 0.1667, 0.8333, 0.1774], ["N", 0.0, 0.0, 0.1774], ["N", 0.1667, 0.3333, 0.1774], ["N", 0.3333, 0.6667, 0.1774], ["N", 0.3333, 0.1667, 0.1774], ["N", 0.5, 0.5, 0.1774], ["N", 0.6667, 0.8333, 0.1774], ["N", 0.5, 0.0, 0.1774], ["N", 0.6667, 0.3333, 0.1774], ["N", 0.8333, 0.6667, 0.1774], ["N", 0.8333, 0.1667, 0.1774], ["Ga", 0.0, 0.5, 0.2186], ["Ga", 0.1667, 0.8333, 0.2186], ["Ga", 0.0, 0.0, 0.2186], ["Ga", 0.1667, 0.3333, 0.2186], ["Ga", 0.3333, 0.6667, 0.2186], ["Ga", 0.3333, 0.1667, 0.2186], ["Ga", 0.5, 0.5, 0.2186], ["Ga", 0.6667, 0.8333, 0.2186], ["Ga", 0.5, 0.0, 0.2186], ["Ga", 0.6667, 0.3333, 0.2186], ["Ga", 0.8333, 0.6667, 0.2186], ["Ga", 0.8333, 0.1667, 0.2186], ["N", 0.1667, 0.6667, 0.232], ["N", 0.3333, 1.0, 0.232], ["N", 0.1667, 0.1667, 0.232], ["N", 0.3333, 0.5, 0.232], ["N", 0.5, 0.8333, 0.232], ["N", 0.5, 0.3333, 0.232], ["N", 0.6667, 0.6667, 0.232], ["N", 0.8333, 1.0, 0.232], ["N", 0.6667, 0.1667, 0.232], ["N", 0.8333, 0.5, 0.232], ["N", 0.0, 0.8333, 0.232], ["N", 1.0, 0.3333, 0.232], ["H", 0.3333, 1.0, 0.2535], ["H", 0.1667, 0.1667, 0.2535], ["H", 0.3333, 0.5, 0.2535], ["H", 0.5, 0.8333, 0.2535], ["H", 0.6667, 0.6667, 0.2535], ["H", 0.6667, 0.1667, 0.2535], ["H", 0.8333, 0.5, 0.2535], ["H", 0.0, 0.8333, 0.2535], ["H", 1.0, 0.3333, 0.2535], ["N", 0.1593, 0.8413, 0.6323], ["Hf", 0.9742, 0.1738, 0.6542], ["N", 0.2093, 0.0228, 0.9021], ["O", 0.779, 0.7937, 0.7869], ["O", 0.2829, 0.0383, 0.6961], ["O", 0.1893, 0.4662, 0.9085], ["O", 0.0212, 0.532, 0.8599], ["O", 0.6631, 0.3347, 0.6289], ["N", 0.4895, 0.9566, 0.7241], ["N", 0.5807, 0.6539, 0.7326], ["O", 0.9372, 0.4657, 0.7357], ["N", 0.6609, 0.9472, 0.9053], ["O", 0.3635, 0.1686, 0.8119], ["Hf", 0.1591, 0.1532, 0.9361], ["Sr", 0.7882, 0.5189, 0.8655], ["Hf", 0.8337, 0.0484, 0.9355], ["O", 0.9743, 0.7921, 0.7398], ["O", 0.0616, 0.2987, 0.6855], ["Hf", 0.473, 0.2652, 0.7761], ["O", 0.5265, 0.342, 0.8558], ["O", 0.0054, 0.1172, 0.9066], ["Sr", 0.1081, 0.6171, 0.9252], ["O", 0.777, 0.1095, 0.6756], ["O", 0.4705, 0.9649, 0.9606], ["Hf", 0.4834, 0.1365, 0.716], ["Hf", 0.0756, 0.593, 0.8216], ["Hf", 0.8909, 0.6054, 0.7208], ["Sr", 0.3617, 0.4069, 0.8319], ["O", 0.6776, 0.8411, 0.6273], ["N", 0.644, 0.3291, 0.8016], ["O", 0.0315, 0.6893, 0.6894], ["Hf", 0.9333, 0.7419, 0.7844], ["Hf", 0.2424, 0.9548, 0.8057], ["O", 0.7608, 0.0676, 0.7691], ["Hf", 0.2674, 0.8976, 0.8744], ["O", 0.5822, 0.2387, 0.6809], ["O", 0.3556, 0.0453, 0.764], ["Sr", 0.7714, 0.7778, 0.6664], ["O", 0.9684, 0.4235, 0.7952], ["Hf", 0.0061, 0.6629, 0.6478], ["N", 0.4464, 0.0624, 0.867], ["Hf", 0.4168, 0.2198, 0.8873], ["O", 0.9697, 0.463, 0.9624], ["Hf", 0.0577, 0.0327, 0.8705], ["O", 0.8264, 0.2257, 0.9095], ["N", 0.4154, 0.4085, 0.6833], ["Sr", 0.9403, 0.0067, 0.7582], ["Hf", 0.5833, 0.6604, 0.7745], ["N", 0.978, 0.0131, 0.9578], ["Hf", 0.5472, 0.4749, 0.7142], ["O", 0.7833, 0.5572, 0.7609], ["Hf", 0.632, 0.108, 0.8905], ["Sr", 0.8669, 0.2282, 0.7205], ["O", 0.8472, 0.6701, 0.6305], ["Hf", 0.6559, 0.7919, 0.8772], ["O", 0.1919, 0.3268, 0.9596], ["O", 0.0703, 0.2388, 0.7451], ["O", 0.751, 0.6929, 0.8881], ["O", 0.6744, 0.8626, 0.9584], ["Hf", 0.5123, 0.832, 0.6441], ["O", 0.8106, 0.1714, 0.9624], ["O", 0.8478, 0.5161, 0.9172], ["O", 0.5159, 0.504, 0.628], ["Sr", 0.214, 0.8325, 0.7318], ["Hf", 0.2974, 0.9596, 0.9403], ["O", 0.2504, 0.5669, 0.8124], ["Hf", 0.2007, 0.0118, 0.6562], ["O", 0.3472, 0.6768, 0.6278], ["N", 0.5729, 0.2365, 0.9137], ["O", 0.1342, 0.3088, 0.6292], ["O", 0.0198, 0.5147, 0.6295], ["Hf", 0.4706, 0.7602, 0.7228], ["N", 0.3199, 0.143, 0.9613], ["Sr", 0.2021, 0.2131, 0.7092], ["O", 0.0693, 0.9498, 0.7912], ["Hf", 0.4963, 0.3475, 0.6503], ["O", 0.274, 0.6379, 0.7205], ["N", 0.0199, 0.0168, 0.6614], ["N", 0.3392, 0.8435, 0.9098], ["N", 0.3583, 0.3218, 0.915], ["Sr", 0.2598, 0.4996, 0.6647], ["Hf", 0.7965, 0.3882, 0.7735], ["Sr", 0.021, 0.3217, 0.8759], ["O", 0.3474, 0.6524, 0.9585], ["O", 0.9089, 0.6292, 0.8183], ["Hf", 0.4932, 0.3161, 0.9465], ["O", 0.4651, 0.4521, 0.7838], ["Hf", 0.802, 0.3465, 0.9387], ["O", 0.6649, 0.3347, 0.9671], ["Sr", 0.7722, 0.6816, 0.937], ["O", 0.5258, 0.7651, 0.6813], ["N", 0.6353, 0.2309, 0.7484], ["Sr", 0.1624, 0.4748, 0.7614], ["Hf", 0.5623, 0.0162, 0.7663], ["O", 0.1539, 0.2153, 0.8542], ["O", 0.1366, 0.7528, 0.7848], ["N", 0.5553, 0.7581, 0.8387], ["Hf", 0.4903, 0.822, 0.933], ["O", 0.7317, 0.551, 0.6946], ["N", 0.485, 0.7772, 0.7723], ["Hf", 0.5559, 0.1792, 0.8312], ["O", 0.8533, 0.9487, 0.8603], ["O", 0.4962, 0.6674, 0.9092], ["Hf", 0.4137, 0.7711, 0.8148], ["O", 0.2539, 0.7947, 0.8353], ["Sr", 0.7594, 0.0022, 0.82], ["Hf", 0.3466, 0.4921, 0.9313], ["O", 0.8389, 0.1944, 0.6254], ["N", 0.5217, 0.0115, 0.6319], ["O", 0.7222, 0.1839, 0.8527], ["N", 0.1364, 0.8097, 0.9587], ["O", 0.1444, 0.9441, 0.8459], ["N", 0.3348, 0.1781, 0.6326], ["Hf", 0.678, 0.1779, 0.6498], ["N", 0.5236, 0.5052, 0.9588], ["O", 0.4315, 0.2877, 0.7338], ["N", 0.4943, 0.9939, 0.8084]]}, "definitions": "The barrier for holes is the channel's valence edge less the insulator's, and that for electrons is the insulator's conduction edge less the channel's. By our own rule, the glass's valence edge passes over one filled level for every 20 anions, which in oxides usually puts it 0.2 to 0.7 eV under the highest, and with nitrogen can put it further. Its conduction edge passes over up to as many empty levels that are spread over fewer than ten atoms.", "run_times": ["r²SCAN and HSE06 on the channel's crystal (4 atoms): 11 s on 16 vCPUs (Intel Xeon).", "melt, quench and vibrations of the glass with PET-MAD, 6 runs (99 atoms): 633 to 1,628 s each on 4 vCPUs (AMD EPYC, Intel Xeon).", "r²SCAN relaxation of the glass in the DFT code, 6 runs (99 atoms): 252 to 571 s each on 16 vCPUs (Intel Xeon).", "levels of the glass in the DFT code, once with HSE06 and twice with dielectric-dependent PBE0, 6 runs (99 atoms): 800 to 1,305 s each on 16 vCPUs (Intel Xeon).", "melt and quench of the insulator on the channel with PET-MAD, 10 runs (285 atoms): 949 to 1,520 s each on 16 vCPUs (AMD EPYC).", "r²SCAN relaxation of the stack in the DFT code, 10 runs (375 atoms): 633 to 1,257 s each on 16 vCPUs (Intel Xeon)."]}